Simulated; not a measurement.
{"material": "ZnO with Na on 4.17% of the cation sites and Ga on 4.17% of the cation sites, stress-free", "series": ["ZnO with 2 Na on cation sites and 2 X on cation sites, in a cell of 48 formula units, stress-free: the element X changes", "ZnO with n Na on cation sites and n Ga on cation sites, in a cell of 48 formula units, stress-free: the number n changes"], "method": "Plane-wave PAW DFT in our DFT code, with static nuclei, in a neutral periodic cell of 48 formula units, Zn44Na2Ga2O48. Structures were searched with the learned potential PET-MAD, which also proposed the steps, and relaxed on r²SCAN+rVV10's forces at the k-point (¼, ¼, ¼). Values in r²SCAN, PBEsol and LDA are each relaxed again in that functional, on its own lattice, and HSE06's are single points on the r²SCAN+rVV10 structures. Energies, gaps and charges are taken on four k-points that include Γ, after a search for lower electronic states, which also tries spin in the main method, and in the others if the gap is narrow. A gap is between the last filled and the first empty level there, a defect's included. The smooth cutoff is centred at 570 eV, or 510 eV in HSE06. The cell's size and c/a are free, and it keeps its hexagonal shape. The cations are in one fixed quasi-random arrangement. Coordinations are Hoppe's effective ones, with their weighted bond lengths. The dopants' and vacancies' sites aren't searched again in the reversed state, so it can differ in energy. Uniform reversal is a climbing elastic band on which the columns of atoms along c are held in step. The atoms are otherwise free. A barrier is its top over the starting state. That top wasn't tested for a second unstable direction, so a lower way may lie beside it. The polarisation is half the charge that a reversal moves along c, by Berry phases. Those phases, and the images' and the reversed state's energies, are at (¼, ¼, ¼). The steepest slope is the field along c at which the band's own path would run downhill throughout. Nothing is relaxed in a field, so it only estimates the intrinsic coercive field. Real films switch by nuclei and moving walls, at lower fields. The free path holds no atoms, and its barrier depends on the cell's size. It was searched with PET-MAD, on which its way between the saddles rests. The other methods have only the saddle that is highest in the main one.", "known_errors": ["The checks against measurements give mean differences, for r²SCAN+rVV10 unless another method is named. Our marks were set beforehand. A value's is in brackets, and changes between compositions or stresses have to be within 50% of their size, with 80% going the right way.", "The polarisation, against the remanent one of AlScN, AlBN, AlYN, AlGdN, GaScN and ZnMgO films: 7% off on 15 values (mark 10%); the changes are 37% off; 6 of 6 go the right way. This met our marks.", "The steepest slope of a uniform reversal's energy against its polarisation, in stress-free cells, against alloy films' coercive fields: 4.0 times as large on 9 values (mark 50%). This missed our marks. In clamped AlScN it's 6 times. Films switch by nuclei and moving walls.", "That slope's relative changes, against those of coercive fields: the changes are 39% off; 12 of 14 go the right way. This met our marks.", "Barriers have no measured values. Other dopants weren't checked, nor the effects of vacancies.", "VASP's r²SCAN+rVV10 differs by 1% on 6 barriers (of 228 meV per formula unit on average).", "In undoped crystals, on 24 barriers (of 409 meV per formula unit on average), the differences from the RPA are 3% for r²SCAN+rVV10, 4% for r²SCAN, 8% for PBEsol, 4% for LDA and 2% for HSE06.", "The free path is searched twice, the second time harder, and the lower sound one is kept. ", "Our DFT code warns that the Berry phases' mesh is coarse, but 2×2×4 k-points changed 7 polarisations by 0.2% at most.", "Another quasi-random arrangement of the dopants changed 12 uniform barriers by 4% on average, and 19 meV per formula unit at most."], "starting_state": {"r²SCAN+rVV10": {"a_A": 3.236, "c_A": 5.205, "c_over_a": 1.609, "mean_u": 0.3803, "least_and_most_buckling_of_a_column_A": [0.49, 0.69], "volume_per_cation_site_A3": 23.6, "by_element": {"Zn": {"coordination": 4.0, "bond_A": 1.966, "bader_charge_e": 1.29}, "Na": {"coordination": 4.0, "bond_A": 2.187, "bader_charge_e": 0.85}, "Ga": {"coordination": 4.0, "bond_A": 1.864, "bader_charge_e": 1.91}, "O": {"coordination": 3.9, "bond_A": 1.964, "bader_charge_e": -1.3}}}, "gap_eV": {"r²SCAN+rVV10": 1.19, "HSE06": 2.51}}, "uniform_reversal": {"by the layered hexagonal structure": {"motion": "Each buckled layer flattens, and buckles the other way.", "barrier_meV_per_formula_unit": {"r²SCAN+rVV10": 94.7, "r²SCAN": 106.6, "PBEsol": 109.2, "LDA": 108.9, "HSE06": 120.5}, "polarisation_uC_per_cm2": {"r²SCAN+rVV10": 84.7, "r²SCAN": 84.2, "PBEsol": 84.8, "LDA": 87.4}, "steepest_slope_as_a_field_there_and_back_MV_per_cm": {"r²SCAN+rVV10": [17.0, 16.8], "r²SCAN": [18.3, 18.2], "PBEsol": [18.7, 18.1], "LDA": [19.1, 18.7]}, "reversed_state's_energy_meV_per_formula_unit": {"r²SCAN+rVV10": 1.8, "r²SCAN": 1.8, "PBEsol": 1.8, "LDA": 1.8}, "r²SCAN+rVV10": {"anions'_mean_travel_against_the_cations_A": 1.248, "effective_charge_of_an_anion_over_that_travel_e": -2.0, "images": {"charge_switched_uC_per_cm2": [0.0, 6.0, 14.0, 24.1, 38.2, 57.5, 83.4, 111.2, 131.1, 145.7, 155.6, 163.5, 169.4], "energy_meV_per_formula_unit": [0.0, 6.8, 24.9, 49.7, 75.4, 92.0, 95.1, 92.1, 75.9, 50.4, 26.2, 8.5, 1.8], "largest_force_left_eV_per_A": 0.04}}, "top": {"r²SCAN+rVV10": {"a_A": 3.424, "c_A": 4.432, "c_over_a": 1.294, "mean_u": 0.4989, "least_and_most_buckling_of_a_column_A": [-0.01, 0.01], "volume_per_cation_site_A3": 22.49, "by_element": {"Zn": {"coordination": 4.4, "bond_A": 2.024, "bader_charge_e": 1.31}, "Na": {"coordination": 4.8, "bond_A": 2.204, "bader_charge_e": 0.85}, "Ga": {"coordination": 4.8, "bond_A": 1.938, "bader_charge_e": 1.94}, "O": {"coordination": 4.4, "bond_A": 2.023, "bader_charge_e": -1.32}}}, "gap_eV": {"r²SCAN+rVV10": 1.32, "HSE06": 2.59}}}}, "lowest_free_path_found": {"search": "PET-MAD relaxed 10 paths, towards 1 reversed state. The one that was kept, by its r²SCAN+rVV10 top, began as the route by the layered hexagonal structure, taken by single columns. It has 19 high summits in PET-MAD, of which r²SCAN+rVV10 refined 1.", "barrier_meV_per_formula_unit": {"r²SCAN+rVV10": 59.1, "r²SCAN": 54.5, "PBEsol": 52.6, "LDA": 59.2, "HSE06": 49.0}, "r²SCAN+rVV10": {"barrier_eV_per_cell": 2.84, "barrier_over_the_lowest_uniform_one": 0.62, "columns_at_the_top": {"under a fifth of the way": 16, "on their way": 1, "over four fifths of the way": 7}}, "top": {"r²SCAN+rVV10": {"a_A": 3.263, "c_A": 5.213, "c_over_a": 1.597, "mean_u": 0.4598, "least_and_most_buckling_of_a_column_A": [-0.63, 0.69], "volume_per_cation_site_A3": 24.04, "by_element": {"Zn": {"coordination": 3.9, "bond_A": 1.963, "bader_charge_e": 1.29}, "Na": {"coordination": 3.9, "bond_A": 2.194, "bader_charge_e": 0.86}, "Ga": {"coordination": 4.0, "bond_A": 1.863, "bader_charge_e": 1.91}, "O": {"coordination": 3.8, "bond_A": 1.961, "bader_charge_e": -1.3}}}, "gap_eV": {"r²SCAN+rVV10": 1.19, "HSE06": 2.53}}}, "changes": {"from": "ZnO, stress-free", "the barrier to uniform reversal by the layered hexagonal structure, in meV per formula unit": {"r²SCAN+rVV10": -12.9, "r²SCAN": -12.2, "PBEsol": -12.5, "LDA": -15.5, "HSE06": -10.7, "methods_agree_on_the_sign": "yes"}, "the barrier on the lowest free path found, in meV per formula unit": {"r²SCAN+rVV10": -7.8, "r²SCAN": -7.4, "PBEsol": -7.2, "LDA": -8.0, "HSE06": -6.7, "methods_agree_on_the_sign": "yes"}, "the polarisation that reverses by the layered hexagonal structure, in μC/cm²": {"r²SCAN+rVV10": -0.7, "r²SCAN": -0.7, "PBEsol": -0.8, "LDA": -0.9, "methods_agree_on_the_sign": "yes"}}, "r²SCAN+rVV10_structure_at_the_top_by_the_layered_hexagonal_structure": {"cell_A": [[10.271, 0.0, 0.0], [0.0, 11.86, 0.0], [0.0, 0.0, 8.863]], "fractional_positions": {"Zn": "0.0022 0.0002 0.9713; 0.1685 0.2483 0.9715; 0.9996 0.1671 0.2191; 0.1660 0.4160 0.2156; 0.9990 0.0015 0.4696; 0.1650 0.2525 0.4688; 0.0001 0.1674 0.7217; 0.1640 0.4150 0.7239; 0.9989 0.4994 0.9711; 0.1651 0.7517 0.9710; 0.9999 0.6657 0.2199; 0.1681 0.9177 0.2273; 0.9979 0.4987 0.4692; 0.1641 0.7469 0.4695; 0.0005 0.6649 0.7206; 0.1666 0.9173 0.7135; 0.3331 0.0001 0.9710; 0.4989 0.2495 0.9634; 0.3355 0.1666 0.2271; 0.5007 0.4166 0.2182; 0.5014 0.2534 0.4783; 0.3321 0.1631 0.7138; 0.3350 0.4989 0.9643; 0.4999 0.7514 0.9673; 0.3332 0.6663 0.2152; 0.4992 0.9171 0.2274; 0.5010 0.7466 0.4738; 0.3308 0.6697 0.7247; 0.4988 0.9185 0.7138; 0.6651 0.9991 0.9714; 0.8326 0.2485 0.9718; 0.6647 0.1666 0.2195; 0.8318 0.4162 0.2198; 0.6682 0.0003 0.4698; 0.8324 0.2484 0.4692; 0.6679 0.1632 0.7218; 0.8361 0.4146 0.7211; 0.6665 0.4991 0.9595; 0.8356 0.7520 0.9673; 0.8331 0.9183 0.2197; 0.6671 0.4996 0.4815; 0.8354 0.7525 0.4734; 0.6697 0.6715 0.7212; 0.8353 0.9194 0.7212", "Na": "0.3334 0.0010 0.4699; 0.5012 0.4167 0.7236", "Ga": "0.3322 0.5004 0.4737; 0.6679 0.6656 0.2196", "O": "0.9995 0.0007 0.2181; 0.1649 0.2511 0.2178; 0.0001 0.1681 0.4701; 0.1704 0.4223 0.4666; 0.9999 0.0015 0.7214; 0.1659 0.2508 0.7213; 0.9998 0.1675 0.9693; 0.1694 0.4191 0.9708; 0.9993 0.4995 0.2192; 0.1669 0.7479 0.2183; 0.9972 0.6641 0.4684; 0.1524 0.9078 0.4689; 0.0001 0.4993 0.7197; 0.1652 0.7494 0.7210; 0.9988 0.6659 0.9707; 0.1648 0.9150 0.9708; 0.3344 0.9989 0.2103; 0.5020 0.2518 0.2199; 0.3326 0.1831 0.4669; 0.4949 0.4249 0.4625; 0.3323 0.9974 0.7309; 0.5009 0.2363 0.7211; 0.3331 0.1682 0.9733; 0.4988 0.4198 0.9804; 0.3314 0.5007 0.2396; 0.5069 0.7437 0.2186; 0.3341 0.6615 0.4660; 0.5139 0.9068 0.4695; 0.3193 0.5074 0.6980; 0.5018 0.7468 0.7211; 0.3339 0.6640 0.9715; 0.5014 0.9139 0.9707; 0.6665 0.9995 0.2182; 0.8327 0.2503 0.2201; 0.6667 0.1666 0.4682; 0.8320 0.4156 0.4667; 0.6684 0.9971 0.7218; 0.8329 0.2499 0.7196; 0.6672 0.1660 0.9719; 0.8326 0.4161 0.9729; 0.6679 0.5074 0.2205; 0.8271 0.7465 0.2196; 0.6695 0.6659 0.4507; 0.8340 0.9166 0.4671; 0.6825 0.5111 0.7201; 0.8343 0.7517 0.7196; 0.6681 0.6671 0.9886; 0.8341 0.9162 0.9724"}}, "run_times": ["one route's r²SCAN+rVV10 relaxations and elastic bands in our DFT code, with starts and steps from PET-MAD (96 atoms): 612 s on 8 vCPUs (AMD EPYC 9755).", "a search for paths with PET-MAD, and its r²SCAN+rVV10 saddles in our DFT code, 2 runs (96 atoms): 1,483 to 4,533 s each on 16 vCPUs (Intel Xeon 6975P-C).", "r²SCAN+rVV10 single points in our DFT code, with a search for lower electronic states and Bader charges (96 atoms): 1,318 s on 8 vCPUs (AMD EPYC 9755).", "the phases, bands and saddle relaxed again in r²SCAN, in our DFT code, with steps from PET-MAD (96 atoms): 333 s on 8 vCPUs (AMD EPYC 9755).", "r²SCAN single points in our DFT code, with a search for lower electronic states (96 atoms): 190 s on 8 vCPUs (AMD EPYC 9755).", "the phases, bands and saddle relaxed again in PBEsol, in our DFT code, with steps from PET-MAD (96 atoms): 320 s on 8 vCPUs (AMD EPYC 9755).", "PBEsol single points in our DFT code, with a search for lower electronic states (96 atoms): 204 s on 8 vCPUs (AMD EPYC 9755).", "the phases, bands and saddle relaxed again in LDA, in our DFT code, with steps from PET-MAD (96 atoms): 414 s on 8 vCPUs (AMD EPYC 9755).", "LDA single points in our DFT code, with a search for lower electronic states (96 atoms): 212 s on 8 vCPUs (AMD EPYC 9755).", "HSE06 single points in our DFT code, with a search for lower electronic states (96 atoms): 61 s on one H100.", "r²SCAN+rVV10 single points in our DFT code, with a search for lower electronic states and Berry phases (96 atoms): 183 s on 8 vCPUs (AMD EPYC 9755).", "r²SCAN single points in our DFT code, with a search for lower electronic states and Berry phases (96 atoms): 191 s on 8 vCPUs (AMD EPYC 9755).", "PBEsol single points in our DFT code, with a search for lower electronic states and Berry phases (96 atoms): 154 s on 8 vCPUs (AMD EPYC 9755).", "LDA single points in our DFT code, with a search for lower electronic states and Berry phases (96 atoms): 155 s on 8 vCPUs (AMD EPYC 9755)."]}